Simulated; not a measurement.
{"formula": "K2AgCl3F", "space_group": "Immm", "property": "orbital make-up of the electronic states", "method": {"name": "r²SCAN+rVV10, with Löwdin's projections of the states", "program": "our DFT code", "known_error": "In our tests on 61 crystals, our DFT code and VASP agreed within 0.05 eV on a centre and 1 point on a share nine times in ten, but another choice of orbitals often changes a share by 10 to 60% of itself, and typically moves a centre by 0.1 eV, or by 0.3 for an early metal's d and 0.7 for a metal's p."}, "notes": ["Our DFT code projects the states on free atoms' orbitals, made orthogonal by Löwdin's method, and our own script averages over energy, so counts and shares are approximate.", "A shell's centre is the mean energy of the middle 80% of its filled states, over all its element's atoms, and its marks are the means around their 10% and 90% points. Its count includes its share of the bonds, so a formally empty shell has one too.", "What a shell has below the lowest energy that is counted, as in the 2s bands of N, O and F, is left out, so its count can be short.", "Energies are from the Fermi level, and states are counted down to −12 eV, or −17 for K 3p. A shell may have gaps between its marks, so its centre is a mean and needn't be a level. Weight in a distant band can pull a mark far out, and the centre too.", "Densities of states are of both spins, and are converged to about 5%, except beside narrow peaks and in dips. Those at the Fermi level are averaged over about 0.1 eV, so beside a steep edge they take in its tail.", "The empty d shell of K isn't projected on, though those of Ca, Sr and Ba are. So the other atoms' figures take in part of that weight, and can read up to about a fifth higher than they would beside one of those three.", "The rest of the states lies in shells that aren't named, such as most elements' outer s, or in no orbital, as between the atoms. Most metals' empty p shells aren't projected on, so their neighbours' counts and shares take in part of that weight."], "caution": "The crystal's structure or ground state is in some doubt; see the notes after the results.", "structure": {"cell": {"a": 4.332, "b": 4.887, "c": 16.011}, "sites": [["K", "4i", 0, 0, 0.3579], ["Ag", "2a", 0, 0, 0], ["Cl", "2d", 0.5, 0, 0.5], ["Cl", "4i", 0, 0, 0.1646], ["F", "2b", 0, 0.5, 0.5]], "relaxed_in": "r²SCAN+rVV10", "starting_structure": "a calculated one from the Alexandria database"}, "values": {"filled_shells": {"K 3p": {"electrons_per_atom": 6.0, "centre_eV": -12.24, "lower_mark_eV": -12.3, "upper_mark_eV": -12.2}, "Ag 4d": {"electrons_per_atom": 9.5, "centre_eV": -3.26, "lower_mark_eV": -5.1, "upper_mark_eV": -1.2}, "Cl 3p": {"electrons_per_atom": 5.6, "centre_eV": -2.19, "lower_mark_eV": -4.3, "upper_mark_eV": -1.2}, "F 2p": {"electrons_per_atom": 5.7, "centre_eV": -3.42, "lower_mark_eV": -5.4, "upper_mark_eV": -1.8}}, "states_at_the_fermi_level_per_eV_per_atom": 0.34, "mean_states_per_eV_per_atom_in_ranges_from_the_fermi_level": {"−1.5 to 0 eV": 0.41, "−0.3 to 0 eV": 0.36, "0 to 0.3 eV": 0.3, "0 to 1.5 eV": 0.095}, "shares_at_the_fermi_level_percent": {"Cl 3p": 45, "Ag 4d": 39, "F 2p": 13, "the rest": 3}, "states_at_the_fermi_level_per_eV_per_atom_of_its_element": {"Ag 4d": 0.93, "Cl 3p": 0.36, "F 2p": 0.31}}, "ground_state": {"method": "r²SCAN+rVV10", "program": "our DFT code", "energy_above_hull_meV_per_atom": 39, "magnetic_order": "none"}, "notes_on_the_results": {"notes": ["Within 1.5 eV of the Fermi level the density of states, per eV and atom and averaged over about 0.1 eV, is highest (1.95) at the lower end of that range. Within 1.5 eV of the Fermi level it is lowest (0.000) at the upper end of that range.", "The remaining notes are on the crystal's structure and ground state.", "By the formula's charges, there are holes on its Ag or its anions, which r²SCAN+rVV10 may spread too far. So the real crystal may have moments or a gap, as most other salts with such holes do in our calculations."]}, "run_times": {"this_property": ["Our DFT code, r²SCAN+rVV10 single point with density of states (7 atoms, 9×9×9 k-mesh, 16×16×16 k-mesh for the density of states): 34 s on 16 vCPUs (Intel Xeon)."]}}